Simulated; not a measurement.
{"formula": "Sr2PdCu4Ga3", "space_group": "P-4m2", "property": "orbital make-up of the electronic states", "method": {"name": "r²SCAN, with Löwdin's projections of the states", "program": "our DFT code", "known_error": "In our tests on 61 crystals, our DFT code and VASP agreed within 0.05 eV on a centre and 1 point on a share nine times in ten, but another choice of orbitals often changes a share by 10 to 60% of itself, and typically moves a centre by 0.1 eV, or by 0.3 for an early metal's d and 0.7 for a metal's p."}, "notes": ["Our DFT code projects the states on free atoms' orbitals, made orthogonal by Löwdin's method, and our own script averages over energy, so counts and shares are approximate.", "A shell's centre is the mean energy of the middle 80% of its filled states, over all its element's atoms, and its marks are the means around their 10% and 90% points. Its count includes its share of the bonds, so a formally empty shell has one too.", "Energies are from the Fermi level, and states are counted down to −12 eV, or −17 for Ga 4s and Ga 4p. A shell may have gaps between its marks, so its centre is a mean and needn't be a level. Weight in a distant band can pull a mark far out, and the centre too.", "Densities of states are of both spins, and are converged to about 5%, except beside narrow peaks and in dips. Those at the Fermi level are averaged over about 0.1 eV, so beside a steep edge they take in its tail.", "The rest of the states lies in shells that aren't named, such as most elements' outer s, or in no orbital, as between the atoms. Most metals' empty p shells aren't projected on, so their neighbours' counts and shares take in part of that weight.", "The empty d shell of Sr is projected on for the shares, and not for the counts.", "The d shell of Sr is wide enough to take in part of the neighbours' states, so its weight at the Fermi level can be too high."], "structure": {"cell": {"a": 4.275, "c": 10.206}, "sites": [["Sr", "2g", 0, 0.5, 0.2484], ["Pd", "1a", 0, 0, 0], ["Cu", "1c", 0.5, 0.5, 0.5], ["Cu", "1d", 0, 0, 0.5], ["Cu", "2g", 0, 0.5, 0.8636], ["Ga", "1b", 0.5, 0.5, 0], ["Ga", "2g", 0, 0.5, 0.6177]], "relaxed_in": "r²SCAN", "starting_structure": "a calculated one from the Alexandria database"}, "values": {"filled_shells": {"Pd 4d": {"electrons_per_atom": 9.5, "centre_eV": -2.78, "lower_mark_eV": -4.1, "upper_mark_eV": -1.3}, "Cu 3d": {"electrons_per_atom": 9.7, "centre_eV": -3.12, "lower_mark_eV": -3.8, "upper_mark_eV": -2.1}, "Ga 4s": {"electrons_per_atom": 1.5, "centre_eV": -6.25, "lower_mark_eV": -8.1, "upper_mark_eV": -1.4}, "Ga 4p": {"electrons_per_atom": 2.7, "centre_eV": -2.41, "lower_mark_eV": -4.8, "upper_mark_eV": -0.3}}, "states_at_the_fermi_level_per_eV_per_atom": 0.43, "mean_states_per_eV_per_atom_in_ranges_from_the_fermi_level": {"−1.5 to 0 eV": 0.49, "−0.3 to 0 eV": 0.47, "0 to 0.3 eV": 0.44, "0 to 1.5 eV": 0.41}, "shares_at_the_fermi_level_percent": {"Ga 4p": 47, "Sr 4d": 20, "Cu 3d": 11, "Pd 4d": 6, "Ga 4s": 4, "the rest": 12}, "states_at_the_fermi_level_per_eV_per_atom_of_its_element": {"Sr 4d": 0.43, "Pd 4d": 0.24, "Cu 3d": 0.12, "Ga 4s": 0.063, "Ga 4p": 0.66}}, "ground_state": {"method": "r²SCAN", "program": "our DFT code", "energy_above_hull_meV_per_atom": 93, "magnetic_order": "none"}, "notes_on_the_results": {"notes": ["Within 1.5 eV of the Fermi level the density of states, per eV and atom and averaged over about 0.1 eV, is highest (0.80) at the lower end of that range. Within 1.5 eV of the Fermi level it is lowest (0.35) at +0.90 eV."]}, "run_times": {"this_property": ["Our DFT code, r²SCAN single point with density of states, 2 runs (10 atoms, 256 k-points, 1,575-point k-mesh for the density of states): 23 to 27 s each on 16 vCPUs (AMD EPYC).", "Of these, the runs added for the analysis of the shells (methods run: r²SCAN) used 7.2 vCPU-minutes.", "Of these, the runs added for the analysis of the Fermi level (methods run: r²SCAN) used 6.1 vCPU-minutes.", "A calculation may also rest on runs that weren't added for it."]}}